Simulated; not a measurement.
{"formula": "AgHgPS4", "space_group": "Pc", "property": "electronic permittivity and Born charges", "method": {"name": "HSE06 perturbation theory, with the ions held, on the structure from r²SCAN", "program": "dft", "known_error": "In our tests of HSE06 on 19 crystals without moments, the electronic permittivity was typically 2% from the measured one, and at worst 35% too low."}, "notes": ["The indices and the reflectance, at normal incidence, hold well below the gap and above the vibrations, and the polarisability is by Clausius and Mossotti's relation. A single permittivity is a mean over directions, and the single index and the reflectance follow from the mean electronic permittivity. The principal indices are listed lowest first, and the birefringence is their spread.", "Tensors have x along a and y in the plane of a and b, and a Born tensor is that of the atom at its site's listed position, with a row for each direction of the field. An element's sites are numbered in the structure's order.", "The structure's stability wasn't tested in HSE06.", "The values leave out spin–orbit coupling.", "The remaining notes are on the crystal's structure and ground state.", "r²SCAN puts Cu's and Ag's filled d levels too high, so such a compound's gap is typically 0.6 to 1.1 eV too narrow, and can close."], "structure": {"cell": {"a": 6.32, "b": 6.486, "c": 9.835, "beta": 129.13}, "sites": [["Ag", "2a", 0, 0.1379, 0], ["Hg", "2a", 0.2457, 0.3156, 0.745], ["P", "2a", 0.49, 0.1839, 0.4963], ["S", "2a", 0.1302, 0.3091, 0.2832], ["S", "2a", 0.4294, 0.1193, 0.0261], ["S", "2a", 0.6225, 0.3478, 0.7172], ["S", "2a", 0.7762, 0.2148, 0.4602]], "relaxed_in": "r²SCAN", "starting_structure": "a calculated one from the Open Quantum Materials Database"}, "values": {"electronic_permittivity": 6.04, "refractive_index": 2.46, "principal_refractive_indices": [2.416, 2.467, 2.489], "birefringence": 0.073, "reflectance_below_the_gap": 0.178, "electronic_polarisability_Å3_per_formula_unit": 23.4, "electronic_permittivity_tensor": [[6.19, 0, -0.01], [0, 5.84, 0], [-0.01, 0, 6.09]], "born_charges_e": [{"site": "Ag", "mean": 1.08, "tensor": [[1.1, 0.1, 0.15], [-0.02, 0.87, 0.15], [-0.15, -0.03, 1.27]]}, {"site": "Hg", "mean": 2.65, "tensor": [[2.74, 0.34, 0.29], [-0.23, 2.81, -0.25], [-0.29, 0.19, 2.39]]}, {"site": "P", "mean": 2.91, "tensor": [[3.12, 0.16, -1.14], [-0.03, 2.69, -1.11], [1.21, 0.77, 2.92]]}, {"site": "S1", "mean": -1.74, "tensor": [[-1.2, 0, -0.12], [0.11, -1.9, 0.79], [-0.5, 0.62, -2.11]]}, {"site": "S2", "mean": -1.62, "tensor": [[-1.29, 0.27, 0.22], [0.3, -2.4, 0.12], [0, 0.67, -1.18]]}, {"site": "S3", "mean": -1.64, "tensor": [[-1.83, 0.25, 0.65], [0.16, -0.97, -0.05], [0.4, -0.56, -2.12]]}, {"site": "S4", "mean": -1.64, "tensor": [[-2.65, -0.23, -0.05], [-0.09, -1.09, -0.07], [-0.67, -0.36, -1.18]]}]}, "ground_state": {"method": "r²SCAN", "program": "dft", "energy_above_hull_meV_per_atom": 0, "magnetic_order": "none"}, "run_times": {"this_property": ["HSE06 single point (14 atoms, 3×3×3 k-mesh): 24 s on 16 vCPUs (AMD EPYC).", "HSE06 DFPT permittivity and Born charges with their ground state (14 atoms, 3×3×3 k-mesh, further k-points of its own for the field's response): 1.8 min on 32 vCPUs (AMD EPYC).", "Together these used 65 vCPU-minutes."]}}